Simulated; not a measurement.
{"series": "Permittivity and gap: anatase TiO₂ with n times 1 Ba for Ti and 2 F for O, in the lowest arrangement found, stress-free", "what_changes": "the share", "about": "These values are gathered from the members' own records, and the series may have further members that aren't given here. A pair of members is compared in the methods that have both. The methods disagree on it if two put it in opposite orders, each by more than any stated margin, and it's otherwise too close to tell if one is within that margin. Signs are counted likewise. A percentage is null where the mean size is within the margin. Agreement between methods doesn't show that they're right.", "quantities": [{"quantity": "1000 over the mean static permittivity", "methods_and_checks": [{"for": ["n = 0"], "about": "DFT in VASP at 0 K, in small ordered cells, from structures that the learned potential PET-MAD proposed. Each functional has its own relaxations. A ferroelectric cell's permittivity is that of one frozen domain. So a dopant or strain that makes it more polar can lower it here, and yet raise it at room temperature, by bringing the Curie point nearer. No such permittivity has a check against measurements. Of the checks against measurements that bear on such cells, r²SCAN+rVV10 passed 1 and missed 2, as the members' records say."}, {"for": ["n = 1 in 16 formula units, Ti₁₅BaO₃₀F₂", "n = 1 in 8 formula units, Ti₇BaO₁₄F₂"], "about": "DFT in VASP at 0 K, in small ordered cells, from structures that the learned potential PET-MAD proposed. Each functional has its own relaxations. A ferroelectric cell's permittivity is that of one frozen domain. So a dopant or strain that makes it more polar can lower it here, and yet raise it at room temperature, by bringing the Curie point nearer. No such permittivity has a check against measurements. Of the checks against measurements that bear on such cells, r²SCAN+rVV10 passed 1 and missed 3, as the members' records say. It missed the check of changes with doping and alloying. A doped cell is one arrangement in one shape of cell, either of which can decide the sign of a change."}], "members": [{"member": "n = 0", "r²SCAN+rVV10": 21.0, "PBEsol": 19.3, "LDA": 22.4}, {"member": "n = 1 in 16 formula units, Ti₁₅BaO₃₀F₂", "r²SCAN+rVV10": 24.1, "PBEsol": 22.4, "LDA": 26.5}, {"member": "n = 1 in 8 formula units, Ti₇BaO₁₄F₂", "r²SCAN+rVV10": 25.2, "PBEsol": 23.4, "LDA": 28.5}], "agreement": {"margin": 0.4, "all methods": {"on_each_member's_sign": {"agree": 3, "disagree": 0}, "on_each_pair's_order": {"agree": 3, "disagree": 0}}, "PBEsol against r²SCAN+rVV10": {"on_each_member's_sign": {"agree": 3, "disagree": 0}, "on_each_pair's_order": {"agree": 3, "disagree": 0}, "mean_difference": -1.73, "mean_absolute_difference_as_percent_of_the_mean_size": 7.4, "mean_absolute_difference_in_changes_between_members_as_percent_of_their_mean_size": 2.4}, "LDA against r²SCAN+rVV10": {"on_each_member's_sign": {"agree": 3, "disagree": 0}, "on_each_pair's_order": {"agree": 3, "disagree": 0}, "mean_difference": 2.37, "mean_absolute_difference_as_percent_of_the_mean_size": 10.1, "mean_absolute_difference_in_changes_between_members_as_percent_of_their_mean_size": 45.2}}}, {"quantity": "the permittivity between fields of ±1 MV/cm along the most polarisable axis", "methods_and_checks": [{"for": ["n = 0"], "about": "DFT in VASP at 0 K, in small ordered cells, from structures that the learned potential PET-MAD proposed. Each functional has its own relaxations. Of the checks against measurements that bear on such cells, r²SCAN+rVV10 passed none and missed 1, as the members' records say."}, {"for": ["n = 1 in 16 formula units, Ti₁₅BaO₃₀F₂", "n = 1 in 8 formula units, Ti₇BaO₁₄F₂"], "about": "DFT in VASP at 0 K, in small ordered cells, from structures that the learned potential PET-MAD proposed. Each functional has its own relaxations. Of the checks against measurements that bear on such cells, r²SCAN+rVV10 passed none and missed 1, as the members' records say. A doped cell is one arrangement in one shape of cell, either of which can decide the sign of a change."}], "members": [{"member": "n = 0", "r²SCAN+rVV10": 57.3, "PBEsol": 62.6, "LDA": 53.1}, {"member": "n = 1 in 16 formula units, Ti₁₅BaO₃₀F₂", "r²SCAN+rVV10": 48.7, "PBEsol": 52.5, "LDA": 43.7}, {"member": "n = 1 in 8 formula units, Ti₇BaO₁₄F₂", "r²SCAN+rVV10": 46.7, "PBEsol": 49.8, "LDA": 40.4}], "agreement": {"margin": 1.6, "all methods": {"on_each_member's_sign": {"agree": 3, "disagree": 0}, "on_each_pair's_order": {"agree": 3, "disagree": 0}}, "PBEsol against r²SCAN+rVV10": {"on_each_member's_sign": {"agree": 3, "disagree": 0}, "on_each_pair's_order": {"agree": 3, "disagree": 0}, "mean_difference": 4.07, "mean_absolute_difference_as_percent_of_the_mean_size": 8.0, "mean_absolute_difference_in_changes_between_members_as_percent_of_their_mean_size": 20.8}, "LDA against r²SCAN+rVV10": {"on_each_member's_sign": {"agree": 3, "disagree": 0}, "on_each_pair's_order": {"agree": 3, "disagree": 0}, "mean_difference": -5.17, "mean_absolute_difference_as_percent_of_the_mean_size": 10.2, "mean_absolute_difference_in_changes_between_members_as_percent_of_their_mean_size": 19.8}}}, {"quantity": "the gap, in eV", "methods_and_checks": [{"for": ["n = 0"], "about": "DFT in VASP at 0 K, in small ordered cells, from structures that the learned potential PET-MAD proposed. Each functional has its own relaxations, but for the hybrids and any G₀W₀, which are on the r²SCAN+rVV10 structures. Of the checks against measurements that bear on such cells, HSE06 passed 1 and missed none, as the members' records say."}, {"for": ["n = 1 in 16 formula units, Ti₁₅BaO₃₀F₂", "n = 1 in 8 formula units, Ti₇BaO₁₄F₂"], "about": "DFT in VASP at 0 K, in small ordered cells, from structures that the learned potential PET-MAD proposed. Each functional has its own relaxations, but for the hybrids and any G₀W₀, which are on the r²SCAN+rVV10 structures. Of the checks against measurements that bear on such cells, HSE06 passed 1 and missed none, as the members' records say. A doped cell is one arrangement in one shape of cell, either of which can decide the sign of a change."}], "members": [{"member": "n = 0", "r²SCAN+rVV10": 2.55, "PBEsol": 2.14, "LDA": 2.11, "HSE06": 3.69, "dielectric-dependent hybrid": 3.5, "G₀W₀": 3.91}, {"member": "n = 1 in 16 formula units, Ti₁₅BaO₃₀F₂", "r²SCAN+rVV10": 2.47, "PBEsol": 2.09, "LDA": 2.07, "HSE06": 3.64, "dielectric-dependent hybrid": 3.58}, {"member": "n = 1 in 8 formula units, Ti₇BaO₁₄F₂", "r²SCAN+rVV10": 2.38, "PBEsol": 1.99, "LDA": 1.96, "HSE06": 3.55, "dielectric-dependent hybrid": 3.64}], "agreement": {"margin": 0.02, "all methods": {"on_each_member's_sign": {"agree": 3, "disagree": 0}, "on_each_pair's_order": {"agree": 0, "disagree": 3}}, "PBEsol against r²SCAN+rVV10": {"on_each_member's_sign": {"agree": 3, "disagree": 0}, "on_each_pair's_order": {"agree": 3, "disagree": 0}, "mean_difference": -0.393, "mean_absolute_difference_as_percent_of_the_mean_size": 15.9, "mean_absolute_difference_in_changes_between_members_as_percent_of_their_mean_size": 17.6}, "LDA against r²SCAN+rVV10": {"on_each_member's_sign": {"agree": 3, "disagree": 0}, "on_each_pair's_order": {"agree": 3, "disagree": 0}, "mean_difference": -0.42, "mean_absolute_difference_as_percent_of_the_mean_size": 17.0, "mean_absolute_difference_in_changes_between_members_as_percent_of_their_mean_size": 23.5}, "HSE06 against r²SCAN+rVV10": {"on_each_member's_sign": {"agree": 3, "disagree": 0}, "on_each_pair's_order": {"agree": 3, "disagree": 0}, "mean_difference": 1.16, "mean_absolute_difference_as_percent_of_the_mean_size": 47.0, "mean_absolute_difference_in_changes_between_members_as_percent_of_their_mean_size": 17.6}, "dielectric-dependent hybrid against r²SCAN+rVV10": {"on_each_member's_sign": {"agree": 3, "disagree": 0}, "on_each_pair's_order": {"agree": 0, "disagree": 3}, "mean_difference": 1.11, "mean_absolute_difference_as_percent_of_the_mean_size": 44.9, "mean_absolute_difference_in_changes_between_members_as_percent_of_their_mean_size": 182.4}}}]}